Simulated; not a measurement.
{"formula": "ZnSnTeO6", "space_group": "P-31c", "property": "orbital make-up of the electronic states", "method": {"name": "r²SCAN, with Löwdin's projections of the states", "program": "our DFT code", "known_error": "In our tests on 61 crystals, our DFT code and VASP agreed within 0.05 eV on a centre and 1 point on a share nine times in ten, but another choice of orbitals often changes a share by 10 to 60% of itself, and typically moves a centre by 0.1 eV, or by 0.3 for an early metal's d and 0.7 for a metal's p."}, "notes": ["Our DFT code projects the states on free atoms' orbitals, made orthogonal by Löwdin's method, and our own script averages over energy, so counts and shares are approximate.", "A shell's centre is the mean energy of the middle 80% of its filled states, over all its element's atoms, and its marks are the means around their 10% and 90% points. Its count includes its share of the bonds, so a formally empty shell has one too.", "What a shell has below the lowest energy that is counted, as in the 2s bands of N, O and F, is left out, so its count can be short.", "In our tests against measurement (in arXiv:1505.05245 and arXiv:2007.11150), r²SCAN put the d states of Zn and Cd 1.6 to 3.2 eV too high.", "Energies are from the valence-band top, and states are counted down to −12 eV, or −17 for Zn 3d, Sn 5s and Te 5s. A shell may have gaps between its marks, so its centre is a mean and needn't be a level. Weight in a distant band can pull a mark far out, and the centre too.", "The shares of the highest filled and the lowest empty state are means over any states that are degenerate with them. Those within 0.3 eV can differ, since a flatter band nearby can outweigh that state.", "The rest of the states lies in shells that aren't named, such as most elements' outer s, or in no orbital, as between the atoms. Most metals' empty p shells aren't projected on, so their neighbours' counts and shares take in part of that weight.", "These states are calculated without spin–orbit coupling, which would split Sn 5p and Te 5p.", "The remaining notes are on the crystal's structure and ground state.", "The gap of an oxide of Zn, Cd, In or tetravalent Sn in r²SCAN is often half the real one."], "structure": {"cell": {"a": 5.11, "c": 8.881}, "sites": [["Zn", "2c", "1/3", "2/3", 0.25], ["Sn", "2b", 0, 0, 0], ["Te", "2d", "2/3", "1/3", 0.25], ["O", "12i", 0.0218, 0.3519, 0.6291]], "relaxed_in": "r²SCAN", "starting_structure": "a calculated one from the Alexandria database"}, "values": {"filled_shells": {"Zn 3d": {"electrons_per_atom": 9.9, "centre_eV": -3.9, "lower_mark_eV": -5.1, "upper_mark_eV": -1.5}, "Sn 5s": {"electrons_per_atom": 0.6, "centre_eV": -7.09, "lower_mark_eV": -9.6, "upper_mark_eV": -3.7}, "Sn 5p": {"electrons_per_atom": 0.9, "centre_eV": -4.67, "lower_mark_eV": -7.8, "upper_mark_eV": -2.2}, "Te 5s": {"electrons_per_atom": 0.7, "centre_eV": -9.81, "lower_mark_eV": -10.5, "upper_mark_eV": -7.4}, "Te 5p": {"electrons_per_atom": 1.2, "centre_eV": -5.67, "lower_mark_eV": -7.3, "upper_mark_eV": -3.2}, "O 2p": {"electrons_per_atom": 5.1, "centre_eV": -2.7, "lower_mark_eV": -6.3, "upper_mark_eV": -0.4}}, "shares_within_0.3_eV_of_the_valence_band_top_percent": {"O 2p": 86, "Zn 3d": 12, "the rest": 2}, "shares_within_0.3_eV_of_the_conduction_band_bottom_percent": {"Sn 5s": 27, "O 2p": 22, "Te 5s": 16, "the rest": 34}, "shares_of_the_highest_filled_state_percent": {"O 2p": 81, "Zn 3d": 18, "the rest": 1}, "shares_of_the_lowest_empty_state_percent": {"Sn 5s": 28, "O 2p": 17, "Te 5s": 17, "the rest": 38}}, "ground_state": {"method": "r²SCAN", "program": "our DFT code", "energy_above_hull_meV_per_atom": 47, "magnetic_order": "none"}, "notes_on_the_results": {"notes": ["The remaining notes are on the crystal's structure and ground state.", "The crystal lies 47 meV per atom above another structure of this formula, one built by analogy with a form of MnSnTeO₆, in space group P321."]}, "run_times": {"this_property": ["Our DFT code, r²SCAN single point with density of states (18 atoms, 108 k-points, 1,183-point k-mesh for the density of states): 24 s on 16 vCPUs (Intel Xeon)."]}}